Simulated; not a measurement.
{"formula": "Y4RuAg", "space_group": "F-43m", "property": "Bader charges", "method": {"name": "r²SCAN, with Bader's analysis of the density", "program": "our DFT code", "known_error": "In our tests on over 100 crystals, our DFT code's and VASP's mean charges of an element differed by 0.01 e in the median, and by about 0.3 e at most, in perchlorates, where our DFT code's match a calculation with all the electrons."}, "notes": ["Sites are numbered by element in the order of the structure's list, and are given only where an element's atoms differ by 0.05 e or more.", "A Bader charge is not an oxidation state: in a salt it's usually smaller, and in an alloy it also counts how the atoms share the space.", "Our own script averages the atoms' charges, and gives any maximum of the density on a bond between two like atoms of a non-metal or metalloid to those atoms.", "Electrons between the atoms, as in an electride, count as an atom's unless the density has a maximum there."], "structure": {"cell": {"a": 13.502}, "sites": [["Y", "16e", 0.0989, 0.0989, 0.0989], ["Y", "24f", 0.3111, 0, 0], ["Y", "24g", 0.5611, 0.25, 0.25], ["Ru", "16e", 0.8899, 0.8899, 0.8899], ["Ag", "16e", 0.3305, 0.3305, 0.3305]], "relaxed_in": "r²SCAN", "starting_structure": "a calculated one from the Alexandria database"}, "values": {"mean_charges_e": {"Y": 1.12, "Ru": -2.81, "Ag": -1.54}, "charges_of_unlike_sites_e": {"Y1": 1.34, "Y2": 0.89, "Y3": 1.2}, "mean_basin_volumes_Å3": {"Y": 21.0, "Ru": 35.4, "Ag": 33.1}, "electrons_outside_the_atoms_per_formula_unit": 0.11}, "ground_state": {"method": "r²SCAN", "program": "our DFT code", "energy_above_hull_meV_per_atom": 30, "magnetic_order": "none"}, "notes_on_the_results": {"notes": ["The density has maxima away from the nuclei, whose 0.11 electrons per formula unit belong to no atom."]}, "run_times": {"this_property": ["Our DFT code, r²SCAN single point with Bader charges (24 atoms, 6×6×6 k-mesh): 43 s on 16 vCPUs (Intel Xeon)."]}}